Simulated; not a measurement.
{"formula": "TaNbIrPt", "space_group": "Pmmm", "property": "electric field gradients and quadrupole couplings", "method": {"name": "r²SCAN", "program": "dft", "known_error": "These runs use's own PAW data, which differ from the ground state's."}, "notes": ["The gradients are for atoms at rest. Vzz is the tensor's principal value of largest size. A coupling is the size of eQVzz/h, for the isotope's tabulated quadrupole moment Q (Stone, IAEA, INDC(NDS)-0833, 2021).", "Spin–orbit coupling is left out, which can move the gradients at and beside Ta, Ir and Pt. In our tests it moved some heavy elements' by next to nothing, and Bi's in Bi₂Se₃ by over half.", "We haven't compared a gradient at Pt with measurement, so the known error doesn't cover it."], "caution": "Some of these results are doubtful; see the notes after them.", "values": {"sites": {"Ta": {"Vzz_1e21_V_per_m2": -2.22, "asymmetry": 0.76, "isotope": "181Ta", "quadrupole_coupling_size_MHz": 170, "highest_NQR_line_MHz": 34.2}, "Nb": {"Vzz_1e21_V_per_m2": -1.14, "asymmetry": 0.32, "isotope": "93Nb", "quadrupole_coupling_size_MHz": 8.82, "highest_NQR_line_MHz": 1.46}, "Ir": {"Vzz_1e21_V_per_m2": -7.22, "asymmetry": 0.01, "Vzz_axis": "along a", "isotope": "191Ir", "quadrupole_coupling_size_MHz": 142, "highest_NQR_line_MHz": 71.2}, "Pt": {"Vzz_1e21_V_per_m2": -5.97, "asymmetry": 0.11}}}, "structure": {"cell": {"a": 3.987, "b": 4, "c": 4.001}, "sites": [["Ta", "1a", 0, 0, 0], ["Nb", "1g", 0, 0.5, 0.5], ["Ir", "1d", 0.5, 0, 0.5], ["Pt", "1f", 0.5, 0.5, 0]], "relaxed_in": "r²SCAN", "starting_structure": "a calculated one from the Alexandria database"}, "ground_state": {"method": "r²SCAN", "program": "dft", "energy_above_hull_meV_per_atom": 4, "magnetic_order": "none"}, "notes_on_the_results": {"notes": ["By Löwdin's projections in the DFT code, Ir's d orbitals hold 7.92 electrons, and dxy + dx²−y² − (dxz + dyz)/2 − dz² is −0.01, with z along the axis of Vzz. These counts move charge from anions to cations, so they compare only between sites with like neighbours, and to about 0.03 electron. A positive imbalance makes Vzz more positive, but uneven p orbitals, which aren't counted, often outweigh it.", "The gradient at Pt is what is left of large parts that cancel.", "The gradient at Ir is less sure than the known error says.", "At Ta, Nb and Pt, a coarser mesh of k-points may change the gradient by up to a quarter, or by 0.04 × 10²¹ V/m² where it is small."]}, "run_times": {"this_property": ["r²SCAN single point with electric field gradients (4 atoms, 15,200 k-points): 5.8 min on 4 vCPUs (Intel Xeon).", "r²SCAN single point with electric field gradients on a coarser k-mesh as a check (4 atoms, 6,300 k-points): 2.7 min on 4 vCPUs (Intel Xeon).", "r²SCAN single point (4 atoms, 3,168 k-points): 35 s on 4 vCPUs (AMD EPYC).", "Together these used 36 vCPU-minutes."]}}